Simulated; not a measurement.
{"formula": "KInGe2O6", "space_group": "C2/c", "property": "electric field gradients and quadrupole couplings", "method": {"name": "r²SCAN", "program": "dft", "known_error": "In our tests on 74 crystals, 83 quadrupole couplings of various elements lay typically 10% from the measured ones, and within 25% four times in five, though small ones can be far off."}, "notes": ["The gradients are for atoms at rest. Vzz is the tensor's principal value of largest size. A coupling is the size of eQVzz/h, for the isotope's tabulated quadrupole moment Q (Stone, IAEA, INDC(NDS)-0833, 2021). A site's number counts its element's sites in the structure's order.", "Spin–orbit coupling is left out, which can move the gradients at and beside In. In our tests it moved some heavy elements' by next to nothing, and Bi's in Bi₂Se₃ by over half.", "The remaining notes are on the crystal's structure and ground state.", "The gap in r²SCAN is typically 20 to 30% too narrow, by our tests."], "caution": "Some of these results are doubtful; see the notes after them.", "values": {"sites": {"K": {"Vzz_1e21_V_per_m2": 2.0, "asymmetry": 0.36, "isotope": "39K", "quadrupole_coupling_size_MHz": 2.91, "highest_NQR_line_MHz": 1.49}, "In": {"Vzz_1e21_V_per_m2": 3.36, "asymmetry": 0.92, "Vzz_axis": "at 59° to its shortest bond (to O)", "isotope": "115In", "quadrupole_coupling_size_MHz": 62.8, "highest_NQR_line_MHz": 9.71}, "Ge": {"Vzz_1e21_V_per_m2": -8.16, "asymmetry": 0.24, "isotope": "73Ge", "quadrupole_coupling_size_MHz": 38.7, "highest_NQR_line_MHz": 6.42}, "O1": {"Vzz_1e21_V_per_m2": 9.01, "asymmetry": 0.79, "isotope": "17O", "quadrupole_coupling_size_MHz": 5.58, "highest_NQR_line_MHz": 1.53}, "O2": {"Vzz_1e21_V_per_m2": 12.6, "asymmetry": 0.43, "isotope": "17O", "quadrupole_coupling_size_MHz": 7.79, "highest_NQR_line_MHz": 2.26}, "O3": {"Vzz_1e21_V_per_m2": 12.1, "asymmetry": 0.26, "isotope": "17O", "quadrupole_coupling_size_MHz": 7.48, "highest_NQR_line_MHz": 2.21}}}, "structure": {"cell": {"a": 10.346, "b": 9.529, "c": 5.636, "beta": 105.03}, "sites": [["K", "4e", 0, 0.1886, 0.25], ["In", "4e", 0, 0.6029, 0.25], ["Ge", "8f", 0.2148, 0.0893, 0.7892], ["O", "8f", 0.1103, 0.4284, 0.1302], ["O", "8f", 0.1493, 0.016, 0.0225], ["O", "8f", 0.1515, 0.2551, 0.7145]], "relaxed_in": "r²SCAN", "starting_structure": "a calculated one from the Materials Project"}, "ground_state": {"method": "r²SCAN", "program": "dft", "energy_above_hull_meV_per_atom": 0, "magnetic_order": "none"}, "notes_on_the_results": {"notes": ["By Löwdin's projections, In's p orbital along the axis of Vzz holds 0.38 electrons, and the two across it 0.39 each on average. These counts move charge from anions to cations, so they compare only between sites with like neighbours, and to about 0.03 electron. In our tests an imbalance of under 0.2 electron followed the gradient poorly.", "Where the asymmetry is near 1, Vzz's sign and axis say little."]}, "run_times": {"this_property": ["r²SCAN single point with electric field gradients (20 atoms, 144 k-points): 8 s on 16 vCPUs (AMD EPYC).", "r²SCAN single point (20 atoms, 144 k-points): 12 s on 16 vCPUs (AMD EPYC).", "Together these used 5.3 vCPU-minutes."]}}